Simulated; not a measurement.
{"formula": "Y4O4S3", "space_group": "Amm2", "property": "Pockels effect", "method": {"name": "r²SCAN perturbation theory for χ⁽²⁾, the Raman tensors, the Born charges and the vibrations at Γ, in a clamped cell at 0 K and at low optical frequency", "program": "The DFT code, with our own scripts for combining those by Veithen, Gonze and Ghosez's formula", "known_error": "In our tests on ten bulk crystals with gaps over 1.5 eV in r²SCAN, a main entry was typically 16% from the measured one and 0.6 to 1.3 times it, but three or four times off against films of AlN and GaN, and other entries were rougher."}, "notes": ["r is in Voigt's notation, with x, y and z along a, b and c. Symmetry gives the entries that aren't listed, and all change sign in the inverted crystal.", "Each largest value is over all polarisations of the light and directions of the field. The field's sense, which isn't given, is the one that makes r positive, and its parts' signs follow that.", "A field E changes the refractive index n by −n³rE/2.", "The remaining notes are on the crystal's structure and ground state.", "The gap in r²SCAN is typically 20 to 30% too narrow, by our tests."], "values": {"largest_r_pm_per_V": 2.79, "largest_n3r_pm_per_V": 52.3, "largest_n3r_over_the_permittivity_along_the_field_pm_per_V": 4.8, "of_the_largest_r": {"light_polarised": "along a", "field": "along c", "electrons_part_pm_per_V": 0.51, "ions_part_pm_per_V": 2.28, "clamped_permittivity_along_the_field": 10.9, "vibrations_that_give_most": [{"frequency_cm-1": 196, "part_pm_per_V": 1.97, "kinetic_energy": "67% on S and 31% on Y"}, {"frequency_cm-1": 416, "part_pm_per_V": -1.27, "kinetic_energy": "97% on S"}, {"frequency_cm-1": 124, "part_pm_per_V": 1.08, "kinetic_energy": "72% on Y, 18% on S and 11% on O"}]}, "r_pm_per_V": {"r13": 2.79, "r51": 1.14, "r33": 0.92, "r42": 0.16, "r23": -0.1}, "electrons_parts_pm_per_V": {"r13": 0.51, "r51": 0.81, "r33": 0.4, "r42": 0.08, "r23": 0.07}, "ions_parts_pm_per_V": {"r13": 2.28, "r51": 0.33, "r33": 0.52, "r42": 0.08, "r23": -0.17}, "refractive_indices_for_light_polarised": {"along a": 2.655, "along b": 2.223, "along c": 2.105}}, "structure": {"cell": {"a": 8.155, "b": 3.775, "c": 12.082}, "sites": [["Y", "2a", 0, 0, 0], ["Y", "2b", 0.5, 0, 0.0175], ["Y", "4c", 0.2358, 0, 0.6865], ["O", "2a", 0, 0, 0.5925], ["O", "2b", 0.5, 0, 0.6198], ["O", "4c", 0.2449, 0, 0.0854], ["S", "2a", 0, 0, 0.3172], ["S", "4c", 0.3683, 0, 0.3521]], "relaxed_in": "r²SCAN", "starting_structure": "a calculated one, made by putting other elements into a structure from the Materials Project or the Crystallography Open Database and relaxing it with the learned potential PET-OMat"}, "ground_state": {"method": "r²SCAN", "program": "dft", "energy_above_hull_meV_per_atom": 27, "magnetic_order": "none"}, "notes_on_the_results": {"notes": ["The electrons' response keeps r²SCAN's own gap, which is about 2.8 eV on its k-mesh, though a mesh can miss the band edges. The cell is clamped, as above its acoustic resonances, so the part that a piezoelectric strain adds is left out.", "The product n³r is largest for about the same light and field as r.", "The ratio of n³r to the clamped permittivity along the field is largest for about the same light and field as r."]}, "run_times": {"this_property": ["r²SCAN DFPT Raman tensors and χ⁽²⁾ with their ground state (11 atoms, 108 k-points, 605-point k-mesh for the density and further k-points of its own for the field's response): 13 min on 16 vCPUs (Intel Xeon).", "r²SCAN DFPT Γ-point phonons, permittivity and Born charges with their ground state (11 atoms, 96 k-points, further k-points of its own for the field's response): 2.3 min on 16 vCPUs (Intel Xeon).", "Together these used 4.0 vCPU-hours."]}}